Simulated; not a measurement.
{"formula": "C14H22CoN4O10", "space_group": "P-1", "property": "magnetic ground state among collinear orders", "method": {"name": "r²SCAN+rVV10", "program": "dft", "known_error": "On insulators without a U in our tests, it told rightly whether a magnet has a net moment or is an antiferromagnet in 124 of 135, missed measured ordered moments by 0.4 μB on average, and gave an order to 9 of 22 that really have none. Its competing phases and elements may have used any of our builds. Put on one zero, their energies agreed within 0.13 meV per atom in nine of ten, but about one magnetic run in fifty ended in another state."}, "notes": ["The moments are spins alone, and a site's is that within a sphere whose radius is about 0.4 of its atom's shortest bond.", "A label such as N1 counts that element's sites, in the structure's order.", "Without a U, the gap in r²SCAN+rVV10 of a compound with moments on an open d shell can be several times too narrow."], "caution": "Some of these results are doubtful; see the notes after them.", "structure": {"cell": {"a": 7.536, "b": 8.109, "c": 8.796, "alpha": 96.84, "beta": 114.31, "gamma": 108.85}, "sites": [["N", "2i", 0.1401, 0.0103, 0.2671], ["N", "2i", 0.3236, 0.5955, 0.8999], ["H", "2i", 0.0369, 0.7357, 0.7221], ["H", "2i", 0.1508, 0.7634, 0.1987], ["H", "2i", 0.1899, 0.4077, 0.4753], ["H", "2i", 0.2009, 0.3455, 0.0111], ["H", "2i", 0.2245, 0.5261, 0.2464], ["H", "2i", 0.2846, 0.7309, 0.4991], ["H", "2i", 0.303, 0.8911, 0.0062], ["H", "2i", 0.2962, 0.2539, 0.6708], ["H", "2i", 0.3552, 0.9827, 0.7403], ["H", "2i", 0.4047, 0.1074, 0.0693], ["H", "2i", 0.4124, 0.4279, 0.3177], ["Co", "1a", 0, 0, 0], ["C", "2i", 0.1358, 0.3072, 0.3536], ["C", "2i", 0.1818, 0.8676, 0.307], ["C", "2i", 0.1821, 0.1475, 0.3974], ["C", "2i", 0.2417, 0.3982, 0.2539], ["C", "2i", 0.2577, 0.8506, 0.4741], ["C", "2i", 0.2648, 0.1419, 0.5693], ["C", "2i", 0.2994, 0.9907, 0.6079], ["O", "2i", 0.1414, 0.2817, 0.0799], ["O", "2i", 0.2745, 0.9992, 0.9877], ["O", "2i", 0.2735, 0.4276, 0.8709], ["O", "2i", 0.3138, 0.6808, 0.0227], ["O", "2i", 0.3821, 0.6766, 0.8049]], "relaxed_in": "r²SCAN+rVV10", "starting_structure": "a measured one from the Crystallography Open Database"}, "values": {"magnetic_order": "ferromagnetic", "kind_of_order_is_decided_in_this_method": false, "net_moment_μB_per_formula_unit": 3.0, "magnetisation_T": 0.079, "site_moments_μB": {"N1": 0.03, "Co": 2.59}, "list_of_orders": [{"order": "spins opposed in all of the Co–Co pairs at 7.54 Å, all at 8.11 Å and all at 8.80 Å", "energy_meV_per_magnetic_atom": -0.3}, {"order": "spins opposed in all of the Co–Co pairs at 7.54 Å, all at 8.11 Å and none at 8.80 Å", "energy_meV_per_magnetic_atom": -0.3}, {"order": "spins opposed in all of the Co–Co pairs at 7.54 Å, none at 8.11 Å and none at 8.80 Å", "energy_meV_per_magnetic_atom": -0.3}, {"order": "spins opposed in all of the Co–Co pairs at 7.54 Å, none at 8.11 Å and all at 8.80 Å", "energy_meV_per_magnetic_atom": -0.3}, {"order": "parallel spins", "energy_meV_per_magnetic_atom": 0}]}, "ground_state": {"method": "r²SCAN+rVV10", "program": "dft", "energy_above_hull_meV_per_atom": 321}, "notes_on_the_results": {"notes": ["By their coarse meshes of k-points, the list's energies can be several meV off.", "Its volume ends 5% smaller than in the measured structure from which it began. The calculation leaves out thermal and zero-point expansion.", "The magnetic order is undecided, since the lowest states are too close to rank with confidence. One of them has opposed spins and no net moment, and the values are for another. The spins lie 7.5 Å or more apart and hardly couple, so they would be paramagnetic at all but the lowest temperatures.", "No state is clearly lower than this one, of those found from nine collinear starts. The list's distances and energies, per Co, are from rougher runs with fewer k-points, on the structure relaxed from parallel spins. With the full k-points, and relaxed only where that promised a gain, the best other state lies 0.3 meV per Co lower. That is so slight that parallel spins are shown by convention. The list leaves out further states, from −0.1 up.", "Other spin states of Co were relaxed from the one that is given, of a net 3 μB per Co, with any net moment held. They kept its symmetry, so another distortion could lower them. The state of 1 μB lies 250 meV per Co higher."]}}